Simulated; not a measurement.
{"formula": "CsMnBr3", "space_group": "P6_3/mmc", "property": "relaxed structure and ground state", "method": {"name": "MS2", "program": "VASP 6.6.1", "in_general": "The crystal is relaxed with density functional theory in VASP, a plane-wave PAW code, using MS2, a meta-GGA functional, with spin. DFT starts from a learned potential's guess (PET-MAD or PET-OMat) where that lies near the starting structure, and from the starting structure too where the guess goes far. A few collinear magnetic orders are tried wherever a moment survives, and the relaxation keeps the starting symmetry unless such an order lowers it. All this is at 0 K, for perfectly ordered crystals, without zero-point energy, spin–orbit coupling, a Hubbard U or long-range dispersion forces. VASP gives the energies, forces and stresses, and our own optimiser moves the atoms and the cell, with the stress corrected for the finite cutoff. In our tests, runs on one structure settled in states up to 0.17 eV per atom apart, and volumes were up to 8% too small."}, "structure": {"cell": {"a": 7.696, "c": 6.44}, "sites": [["Cs", "2c", "1/3", "2/3", 0.25], ["Mn", "2a", 0, 0, 0], ["Br", "6h", 0.8399, 0.6798, 0.25]], "relaxed_in": "MS2", "starting_structure": "a measured one from the Crystallography Open Database", "before_relaxation": {"space_group": "P6_3/mmc", "cell": {"a": 7.618, "c": 6.519}, "sites": [["Cs", "2c", "1/3", "2/3", 0.25], ["Mn", "2a", 0, 0, 0], ["Br", "6h", 0.847, 0.694, 0.25]]}}, "values": {"volume_Å3_per_atom": 33.03, "density_g_per_cm3": 4.3, "formation_energy_eV_per_atom": -1.406, "band_gap_eV": 2.98, "least_direct_gap_eV": 2.99, "magnetic_order": "antiferromagnetic", "net_spin_moment_μB_per_formula_unit": 0.0, "largest_atomic_spin_moment_μB": 4.44}, "measured": ["Measured at an unlisted temperature: a = 7.618 Å and c = 6.519 Å (Seifert and Dau, Zeitschrift für anorganische und allgemeine Chemie 391, 302, 1972; COD 1532232). The relaxed volume is 0.8% larger. In the measured cell, the relaxed fractional coordinates put every atom within 0.10 Å of its measured place."], "notes_on_the_results": {"notes": ["Relaxed CsMnBr₃: space group P6_3/mmc, 10 atoms in the primitive cell, 33.03 Å³ per atom, 4.30 g/cm³", "Neighbours: Cs has 12 Br (6 at 3.85 and 6 at 3.96 Å) [CsBr₁₂ anticuboctahedron]. Mn has 6 Br at 2.67 Å [MnBr₆ octahedron]. Br has 2 Mn at 2.67 Å (74° apart) and 4 Cs (2 at 3.85 and 2 at 3.96 Å). The shortest Mn–Mn distance is 3.22 Å.", "Formation energy: −1.406 eV per atom, from bcc Cs (space group Im-3m), antiferromagnetic distorted δ-Mn (space group I4/mmm, not its usual form) and solid Br₂ (space group Cmce).", "Magnetism: antiferromagnetic, with no net moment. Spins are opposed in all of the Mn–Mn pairs at 3.22 Å. The spins form alternating (001) layers, 3.2 Å apart. The moments within atomic spheres, whose radii are about 0.4 of each atom's shortest bond and so grow with it, are Mn ±4.44 μB.", "This is the lowest state found from six collinear starts. On the structure relaxed from parallel spins, rougher runs with fewer k-points give the states these energies in meV per Mn, by the share of Mn–Mn pairs that are opposed: this order (all at 3.25 Å and none at 7.70 Å), −41; all at 3.25 Å and 2/3 at 7.70 Å, −41; half at 3.25 Å and 2/3 at 7.70 Å, −22; half at 3.25 Å and none at 7.70 Å, −21; parallel, 0. With each relaxed and with the full k-points, this state lies 43 meV per Mn below parallel spins. The list leaves out further states, from −0.8 up.", "Band gap (MS2): 2.98 eV, indirect, from a point near k = (0.11, 0, 0.29) to A. At their nearest, the two edges' k-points lie 0.23 Å⁻¹ apart. The least direct gap is 2.99 eV, at A. Here k is in the reciprocal axes of the conventional cell."]}, "run_times": {"this_calculation": ["VASP, MS2 single point, 6 runs (10 atoms, spin-polarised, light settings): from 4.4 min (3×3×3 k-mesh) to 7.4 min (4×4×4 k-mesh) on 4 vCPUs, summing to 32 min.", "VASP, MS2 single point, 6 runs (spin-polarised): from 4.9 min (10 atoms, 80 k-points) to 24 min (20 atoms, 24 k-points, light settings) on 16 vCPUs (AMD EPYC), summing to 73 min.", "The learned potential PET-OMat, finite-difference Hessian to precondition DFT's relaxation, 2 runs (10 atoms): 10 to 12 s each on 4 vCPUs (AMD EPYC).", "VASP, MS2 relaxation, 2 runs (10 atoms, 3×3×3 k-mesh, spin-polarised, 3 steps): 10 to 21 min each on 16 vCPUs (AMD EPYC).", "VASP, MS2 single point with band energies (10 atoms, 80 k-points, bands at 107 k-points, spin-polarised): 18 min on 16 vCPUs (AMD EPYC).", "Together these used 35 vCPU-hours."]}}